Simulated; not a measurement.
{"formula": "Pd3B", "space_group": "Pnma", "property": "electron–phonon coupling and superconductivity", "method": {"name": "Harmonic phonons and their coupling to the electrons by linear response in r²SCAN, without spin–orbit coupling, and then the isotropic Eliashberg equations, with an assumed μ* of 0.13, the conventional value (arXiv:cond-mat/9604124), which we take at the phonons' root mean square energy", "program": "dft", "known_error": "In our tests on 39 superconductors it gave 0.3 to 5.5 times the measured transition temperature, and typically 1.3 times, on 20 its λ was typically 1.5 times the value inferred from experiment, and a few metals that hardly superconduct, or don't, got transitions of up to 12 K."}, "notes": ["The mesh of phonons stands for a supercell 12 Å wide. The electrons' smearing of 0.4 eV, with which the phonons were calculated, can hide a weak charge-density wave. For the sums over the Fermi surface, the phonons and their coupling were interpolated onto a much denser mesh.", "A transition temperature of zero means that none was found down to 0.1 K."], "caution": "Some of these results are doubtful; see the notes after them.", "values": {"electron_phonon_coupling_lambda": 0.28, "lambda_by_the_element_that_moves": {"Pd": 0.22, "B": 0.06}, "three_lowest_branches_share_of_lambda_percent": 14, "most_strongly_coupled_share_of_the_zone_that_gives_half_of_lambda_percent": 47, "superconducting_temperature_K": 0.0, "superconducting_temperature_at_other_mu_star_K": {"0.10": 0, "0.16": 0}, "superconducting_temperature_anisotropic_K": 0.0, "sommerfeld_coefficient_with_phonon_enhancement_mJ_per_K2_per_mol_of_formula_units": 4.2, "states_of_both_spins_at_fermi_level_per_eV_per_atom": 0.35, "plasma_energy_eV": 4.5, "root_mean_square_fermi_speed_1e6_m_per_s": 0.53, "coupling_weighted_logarithmic_mean_phonon_energy_meV": 17, "coupling_weighted_root_mean_square_phonon_energy_meV": 27, "lambda_times_mean_square_phonon_energy_meV2": 200, "phonon_energy_below_which_half_of_lambda_lies_meV": 15, "highest_phonon_energy_meV": 67}, "structure": {"cell": {"a": 5.483, "b": 7.629, "c": 4.862}, "sites": [["Pd", "4c", 0.0387, 0.25, 0.1587], ["Pd", "8d", 0.1791, 0.0718, 0.6762], ["B", "4c", 0.3886, 0.25, 0.9349]], "relaxed_in": "r²SCAN", "starting_structure": "a measured one from the Crystallography Open Database"}, "ground_state": {"method": "r²SCAN", "program": "dft", "energy_above_hull_meV_per_atom": 0, "magnetic_order": "none"}, "notes_on_the_results": {"notes": ["With an eighth of the points on the mesh for the Fermi surface, λ comes out within 1%. The full mesh's density of states is within 3% of the converged one. The phonons' own mesh wasn't refined. At q = (0, 0.5, 0), q = (0, 0.5, 0.5), q = (0.5, 0.5, 0) and q = (0.5, 0.5, 0.5) in the reciprocal axes of the cell that is given, where a distortion would double the primitive cell, the phonons are merely interpolated, so an instability there could be missed."]}, "run_times": {"this_property": ["r²SCAN single point (16 atoms, 48 k-points): 10 s on 4 vCPUs (AMD EPYC).", "r²SCAN single point (16 atoms, 420 k-points): 15 s on 16 vCPUs (AMD EPYC).", "r²SCAN relaxation (16 atoms, 200 k-points, 2 steps): 10 s on 16 vCPUs (AMD EPYC).", "r²SCAN DFPT electron–phonon coupling with its ground state, Boltzmann resistivity and Eliashberg equations (16 atoms, 216 k-points, 8-point q-mesh, 4,096-point fine k- and q-mesh): 6.1 h on 60 vCPUs (Intel Xeon).", "Together these used 369 vCPU-hours."]}}